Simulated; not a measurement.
{"film": "amorphous InGaZnO₄ of low density (4.75 g/cm³)", "defect": "an oxygen vacancy", "method": "Plane-wave PAW DFT in VASP 6.6.1, with the potentials In_d, Ga_d_GW, Zn, O and H, at 450 eV, in a periodic amorphous cell of about 72 metal atoms, made self-consistent at the one k-point (¼, ¼, ¼). Each run begins with a rough one in PBEsol, which in a charged cell gives a BRMIX warning, as it starts from neutral atoms. Every run is a single point at a structure that r²SCAN relaxed in our DFT code, in a cell that a learned potential had quenched. A defect's structure is a minimum from a search about one site. It needn't be the lowest there, nor its charge the stable one. The cell has one defect for about 100 O, and a uniform background cancels any charge. Its O are matched to the perfect film's by the least movement, which also names any vacant site, and a distance from the defect is from the nearest of that site and its H. r²SCAN and LAK are meta-GGAs, and HSE06 is a screened hybrid. A hyperfine coupling, as ESR or ENDOR sees it, is between the cell's one unpaired electron and a nucleus, with the atoms at rest, scalar relativity and no spin–orbit coupling. It has an isotropic (Fermi contact) part and a dipolar one, and its principal values include both. The core's polarisation is included for O, and left out for the metals. The nuclear g-factors are 5.586 for ¹H, −0.758 for ¹⁷O, 1.231 for ¹¹⁵In, 1.344 for ⁶⁹Ga and 0.350 for ⁶⁷Zn, from PySCF's table. An atom's spin is that within its own sphere, so the atoms' spins add up to less than one, and H's small sphere holds only about 37% of a neutral H atom's. The spread is the share of the atoms over which the spin lies, by the participation ratio of their spins' sizes. The pattern's standard deviation is that in field of all the ESR lines together, resolved splittings included, from the couplings of all the cell's In, Ga and H, taken as those isotopes, over all directions, at a g of 2 and in a much greater field. It isn't one line's width, and where one nucleus gives most of it, ESR may see separate lines. In, Ga and Zn count as bonded to O within 2.65, 2.35 and 2.5 Å, and to H within 2.45, 2.2 and 2.25, and H to O within 1.3.", "film's_making": "The film is modelled by 8 cubic, periodic and stoichiometric cells of 168 atoms, with no surface and no hydrogen of their own. A learned potential cooled each from a melt, at 10 K/ps from 1,900 to 700 K, in a swollen box that it then released, which left it less dense, with wider voids. r²SCAN relaxed the cells to zero pressure, though a cube keeps a shear stress of about 1 GPa, and aged them: it put a vacancy (neutral, and +2) or a proton at each O, or a hydride beside each metal atom, relaxed, undid that and relaxed again, and kept any form that was over 0.04 eV lower with no O–O or metal–metal bond. A wider search can still find lower ones. A sputtered or ALD film isn't made so, and its structure may differ.", "known_errors": "Such a form is almost never the stable one, and many sites have none. Of about 2,100, 99% lay over the mean of the two neighbouring charges in HSE06, and a neutral H atom by 1.7 to 3.2 eV. In eight small radicals in r²SCAN, each element's largest principal values were on average within 3% of those of PySCF with all electrons. In another, whose spin lies in a p orbital of O, r²SCAN's isotropic part there was 50% too large, and HSE06's 4%. At a Zn with spin in its d shell, the core's term that is left out can exceed the isotropic coupling. In six defects' cells in r²SCAN, four k-points moved the largest isotropic coupling by at most 3%, though in three the gap closed, so a larger cell, which wasn't tried, might not hold the electron so. LAK's and HSE06's values are at r²SCAN's structure, and would differ at their own. No second code has repeated a film.", "lab_check": "Against the largest principal values at ten nuclei, of interstitial Zn in ZnSe, H in CaF₂, muonium in MgO and the radicals ZnH, GaO and InO, HSE06's median miss was 5%, with eight within 30%, which passes our bars of 15% and three quarters. r²SCAN's was 5%, and LAK's 6%. But the only Ga and In among them, in GaO and InO, were 46 and 68% too small in HSE06, 30 and 44% in r²SCAN, and 10 and 12% in LAK. We found no measured coupling of a vacancy, or in a film.", "series": "Hyperfine couplings: oxygen vacancies in amorphous InGaZnO₄ of low density (4.75 g/cm³)", "cell": {"name": "cell 2, site 107", "atoms_with_no_defect": "In24 Ga24 Zn24 O96", "side_Å": 13.91, "film's_density_g/cm³": 4.75}, "charge": "+1", "metals_about_the_vacant_site_in_the_perfect_film": "InZn2", "atoms_within_4_Å_of_the_defect_or_described_below,_by_their_numbers_in_this_cell,_xyz_in_Å": "the vacant site: 0.00 0.00 0.00; In 7: -1.37 0.74 1.07; Zn 64: -0.65 -2.30 0.07; Zn 67: 1.70 1.01 -1.79; O 115: -2.10 -1.46 1.22; O 111: 0.37 -2.31 1.68; O 112: -2.60 1.47 -0.44; O 140: 2.51 -1.72 -0.18; O 84: 1.27 -0.64 -2.71; Ga 29: 2.13 -1.77 1.60; O 105: -0.80 0.10 3.15; O 150: 2.91 1.47 -0.52; O 151: -1.04 -2.76 -1.64; Ga 33: -0.99 -1.65 2.77; O 136: 2.95 -0.15 2.00; Ga 44: 2.53 -1.81 -2.01; O 73: -2.63 1.93 2.29; In 11: -2.39 1.15 4.17; In 8: -3.78 2.81 0.76; Zn 60: -4.10 0.62 -1.23", "electrons": "one more than O²⁻, OH⁻, H⁻ and H₂ need", "spin's_spread": {"r²SCAN": 0.029, "LAK": 0.03, "HSE06": 0.023}, "atom_with_the_most_spin_in_its_sphere": {"r²SCAN": "In 7", "LAK": "In 7", "HSE06": "In 7"}, "nuclei,_which_are_any_H_and_the_atoms_with_the_most_spin_or_contact_density": [{"nucleus": "¹¹⁵In of atom 7", "neighbours": "O at 2.08, 2.12, 2.25 and 2.32 Å; nearest metal Ga at 2.95 Å", "from_the_defect_Å": 1.89, "in_the_perfect_film": "O at 2.03, 2.07, 2.10, 2.22 and 2.23 Å; nearest metal Ga at 2.92 Å", "moved_from_there_Å": 0.17, "spin_in_s,_p_and_d": {"r²SCAN": "0.146 0.082 0.004", "LAK": "0.151 0.082 0.000", "HSE06": "0.174 0.082 0.007"}, "isotropic_coupling_MHz": {"r²SCAN": 4557, "LAK": 4550, "HSE06": 4963}, "principal_values_MHz": {"r²SCAN": [4475, 4478, 4719], "LAK": [4463, 4472, 4714], "HSE06": [4871, 4879, 5139]}}, {"nucleus": "¹⁷O of atom 112", "neighbours_(and_how_many_O_each_metal_has)": "Zn at 1.90 Å (4 O), In at 2.08 Å (4 O), In at 2.15 Å (5 O)", "from_the_defect_Å": 3.02, "in_the_perfect_film": "Zn at 1.89 Å (4 O), In at 2.07 Å (5 O), In at 2.10 Å (5 O)", "moved_from_there_Å": 0.1, "spin_in_s,_p_and_d": {"r²SCAN": "0.010 0.068 0.000", "LAK": "0.010 0.073 0.000", "HSE06": "0.011 0.071 0.000"}, "isotropic_coupling_MHz": {"r²SCAN": -87, "LAK": -90, "HSE06": -90}, "principal_values_MHz": {"r²SCAN": [-74, -74, -114], "LAK": [-77, -77, -115], "HSE06": [-76, -76, -119]}}, {"nucleus": "¹⁷O of atom 105", "neighbours_(and_how_many_O_each_metal_has)": "Ga at 1.80 Å (4 O), In at 2.16 Å (5 O), In at 2.25 Å (4 O)", "from_the_defect_Å": 3.26, "in_the_perfect_film": "Ga at 1.82 Å (4 O), In at 2.13 Å (5 O), In at 2.22 Å (5 O)", "moved_from_there_Å": 0.05, "spin_in_s,_p_and_d": {"r²SCAN": "0.007 0.053 0.000", "LAK": "0.007 0.055 0.000", "HSE06": "0.008 0.056 0.000"}, "isotropic_coupling_MHz": {"r²SCAN": -63.0, "LAK": -65.2, "HSE06": -65.6}, "principal_values_MHz": {"r²SCAN": [-51.9, -52.5, -84.6], "LAK": [-54.8, -55.4, -85.4], "HSE06": [-53.8, -54.2, -88.9]}}, {"nucleus": "⁶⁷Zn of atom 60", "neighbours": "O at 1.90, 1.99, 2.01 and 2.02 Å; nearest metal In at 2.97 Å", "from_the_defect_Å": 4.32, "in_the_perfect_film": "O at 1.89, 2.00, 2.01 and 2.03 Å; nearest metal In at 2.99 Å", "moved_from_there_Å": 0.02, "spin_in_s,_p_and_d": {"r²SCAN": "0.005 0.002 0.001", "LAK": "0.005 0.002 0.001", "HSE06": "0.005 0.002 0.001"}, "isotropic_coupling_MHz": {"r²SCAN": 23.2, "LAK": 21.1, "HSE06": 20.4}, "principal_values_MHz": {"r²SCAN": [22.4, 22.7, 24.5], "LAK": [20.3, 20.6, 22.4], "HSE06": [19.7, 19.9, 21.7]}}, {"nucleus": "¹¹⁵In of atom 11", "neighbours": "O at 2.05, 2.11, 2.12, 2.16 and 2.23 Å; nearest metal In at 3.28 Å", "from_the_defect_Å": 4.94, "in_the_perfect_film": "O at 2.07, 2.10, 2.13, 2.13 and 2.23 Å; nearest metal In at 3.21 Å", "moved_from_there_Å": 0.03, "spin_in_s,_p_and_d": {"r²SCAN": "0.006 0.000 0.000", "LAK": "0.006 0.000 0.000", "HSE06": "0.006 0.000 0.000"}, "isotropic_coupling_MHz": {"r²SCAN": 185, "LAK": 153, "HSE06": 164}, "principal_values_MHz": {"r²SCAN": [184, 184, 186], "LAK": [152, 153, 155], "HSE06": [163, 164, 166]}}, {"nucleus": "¹¹⁵In of atom 8", "neighbours": "O at 2.09, 2.10, 2.11, 2.12 and 2.15 Å; nearest metal Zn at 2.97 Å", "from_the_defect_Å": 4.78, "in_the_perfect_film": "O at 2.10, 2.10, 2.11, 2.11 and 2.14 Å; nearest metal Zn at 2.99 Å", "moved_from_there_Å": 0.06, "spin_in_s,_p_and_d": {"r²SCAN": "0.006 0.000 0.000", "LAK": "0.005 0.000 0.000", "HSE06": "0.005 0.000 0.000"}, "isotropic_coupling_MHz": {"r²SCAN": 171, "LAK": 143, "HSE06": 149}, "principal_values_MHz": {"r²SCAN": [170, 171, 173], "LAK": [142, 142, 145], "HSE06": [148, 148, 151]}}], "ESR_pattern's_standard_deviation_mT": {"whole": {"r²SCAN": 468.7, "LAK": 467.6, "HSE06": 509.9}, "without_the_nucleus_that_adds_most": {"r²SCAN": 28.8, "LAK": 23.9, "HSE06": 24.1}}, "run_times": ["r²SCAN single point with spin, and hyperfine couplings, in VASP (167 atoms): 1,939 s on 16 vCPUs (Intel Xeon).", "LAK single point with spin, and hyperfine couplings, in VASP (167 atoms): 2,026 s on 16 vCPUs (Intel Xeon).", "HSE06 single point with spin, and hyperfine couplings, in VASP (167 atoms): 3,620 s on 32 vCPUs (AMD EPYC)."]}